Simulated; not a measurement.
{"formula": "SrSi7P10", "space_group": "P1", "property": "surface energy and band edges", "of": {"face": "(0 1 0)", "terminations": ["P, with P at 0.67 Å and Si at 0.99 Å beneath it as cut", "P, with SrSi at 0.63 Å beneath it as cut"]}, "method": {"name": "r²SCAN on a slab", "program": "dft"}, "notes": ["The cut breaks 10.0 Sr–P (3.36 to 3.54 Å) and 4.0 Si–P (2.27 to 2.30 Å) bonds per nm², for the two new faces together.", "The slab's two sides differ, so its energy and stress are their means, and any pair of numbers is in the order of the terminations.", "The slab is bare and stoichiometric. A learned potential (PET-OMat) chose its cut."], "caution": "Some of these results are doubtful; see the notes after them.", "structure": {"cell": {"a": 6.185, "b": 8.095, "c": 8.193, "alpha": 106.77, "beta": 99.14, "gamma": 105.19}, "sites": [["Sr", "1a", -0.0001, 0.0031, 0.0009], ["Si", "1a", 0.0431, 0.8233, 0.4481], ["Si", "1a", 0.2342, 0.5837, 0.0865], ["Si", "1a", 0.4197, 0.2963, 0.7406], ["Si", "1a", 0.4875, 0.6384, 0.5226], ["Si", "1a", 0.5702, 0.0096, 0.363], ["Si", "1a", 0.6662, 0.3803, 0.1713], ["Si", "1a", 0.9501, 0.4617, 0.6196], ["P", "1a", 0.1027, 0.3513, 0.8182], ["P", "1a", 0.2136, 0.7252, 0.6468], ["P", "1a", 0.28, 0.092, 0.4569], ["P", "1a", 0.3508, 0.4269, 0.2509], ["P", "1a", 0.443, 0.8462, 0.081], ["P", "1a", 0.5452, 0.1608, 0.9139], ["P", "1a", 0.6722, 0.5546, 0.7285], ["P", "1a", 0.7579, 0.9046, 0.5586], ["P", "1a", 0.8392, 0.2518, 0.3473], ["P", "1a", 0.9161, 0.6389, 0.1644]], "relaxed_in": "r²SCAN", "starting_structure": "a calculated one from the Open Quantum Materials Database", "slab": {"atoms": 54, "thickness_A": 22.0, "surface_cell": {"a": 6.18, "b": 8.19, "gamma": 80.9}}}, "values": {"mean_surface_energy_J_per_m2": null, "ionisation_energy_eV": null, "electron_affinity_eV": null}, "ground_state": {"method": "r²SCAN", "program": "dft", "energy_above_hull_meV_per_atom": 0, "magnetic_order": "none"}, "notes_on_the_results": {"notes": ["As cut, the slab has an electric field inside, from a polar cut or from charge that passes between its sides, and it wasn't relaxed. Another termination of this face needn't have one. Such a field tilts a slab's levels, and makes its energy depend on its thickness. So its figures are unreliable, and none is given as a value.", "The remaining notes are on the crystal's structure and ground state.", "At its size, the gap in r²SCAN is typically 20 to 40% too narrow, by our tests, and can be under half the real one."], "on_the_method": {"known_error": "None applies, since it gives no value."}}, "run_times": {"this_property": ["The learned potential PET-OMat, first guess at the structure, which DFT may not use (18 atoms): 8 s on 4 vCPUs (Intel Xeon).", "The learned potential PET-OMat, screening and relaxations of candidate slabs, 5 runs (at most 128 atoms): from 73 s (1 face) to 13 min (20 faces) on 16 vCPUs, summing to 19 min.", "r²SCAN single point, 32 runs: from 9 s (18 atoms, 54 k-points) to 6.2 min (108 atoms, 27 k-points, cell with vacuum) on 16 vCPUs (AMD EPYC), summing to 66 min.", "r²SCAN single point (18 atoms, 36 k-points): 25 s on 4 vCPUs (AMD EPYC).", "r²SCAN relaxation in a fixed cell, 3 runs (cell with vacuum): from 47 s (72 atoms, 4 k-points, 9 steps) to 3.9 min (108 atoms, 15 k-points, 8 steps) on 16 vCPUs (AMD EPYC), summing to 6.8 min.", "HSE06 single point with band energies (18 atoms, 45 k-points, bands at 5 k-points): 31 s on 32 vCPUs (AMD EPYC).", "r²SCAN single point with band energies (18 atoms, 45 k-points, bands at 1 k-point): 8 s on 16 vCPUs (AMD EPYC).", "r²SCAN single point with band energies (18 atoms, 36 k-points, bands at 1 k-point): 25 s on 4 vCPUs (AMD EPYC).", "HSE06 single point (72 atoms, 6 k-points, cell with vacuum): 47 min on 16 vCPUs (AMD EPYC).", "Together these used 37 vCPU-hours.", "These runs were for 8 cuts of its faces together."]}}